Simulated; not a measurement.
{"material": "WGe₂ on GaN(000-1)", "family": "contacts to nitride semiconductors", "design": {"semiconductor": "GaN", "face": "(000-1)", "contact": "WGe2"}, "name": "WGe₂ on GaN(000-1)", "semiconductor": "GaN", "semiconductor_face": "(000-1)", "contact": "WGe2", "contact_structure": "MoSi₂ type", "contact_space_group": "I4/mmm", "spin": "none, so any magnetic order is left out", "terminating_element": null, "segregated_element": null, "method": "Periodic cells of alternating semiconductor and contact, each with two interfaces and its own orientation of the contact, which takes the strain. The learned potential PET-MAD chose each cell's endings and arrangement. Our DFT code then relaxed all but the semiconductor's middle in r²SCAN (PAW, 480 eV). A barrier joins r²SCAN's Fermi level to the bulk's HSE06 band edges through the electrostatic potential in that middle, with spin–orbit coupling in the valence edge. It is the named face's, and the interface energy is the mean of that face's and the opposite one's. The interface energy is against the bulk semiconductor and the strained contact, whose strain energy is the learned potential's, at the chemical potentials given, which are in the middle of any range that is left free, and against the pure element for any added atoms. That with no reservoir has each cell at the potentials that favour it least, of those that the two crystals allow. A relaxation has settled once its forces are under 0.12 eV/Å and the next step promises under 0.03 eV, or once they are under 0.35 eV/Å and two steps have gained under 0.03 eV.", "check_against_measurements": {"summary": "This method failed its comparison with measurements on such contacts. Against published electron barriers of 13 contacts on GaN and AlN, it was 1.16 eV off (root mean square), though studies of n-type and p-type layers differ by more than that among themselves. Within one study, the difference between two contacts was 1.00 eV off, which is worse than the 0.42 eV of predicting none. AlGaN₂, BN, most compounds and interface energies are unchecked. That comparison came before the search was made to favour stoichiometric faces, and a rerun of most of its cases was still worse than predicting none. The calculated gaps of GaN and AlN are 3.15 and 5.61 eV, against a measured 3.43 (Liu et al., MRS Proceedings) and 6.02 (Physical Review B 82, 075208, 2010). So these values are this method's, and aren't known to be a real contact's.", "properties": {}}, "notes": ["on this polar face the barrier is rough, as the potential's slope in the semiconductor's middle is followed in a straight line to the face", "every interface is clean and at 0 K; the search lets the outer 3 to 4 Å of each crystal mix, which for a reactive metal can take up most or all of the contact, as that may be only 11 Å thick", "the search is short and can miss the lowest arrangement, and the barriers have no image lowering or band bending", "the k-mesh is shifted to leave out the zone's centre, so states at a band's very edge aren't sampled; a negative barrier means that the Fermi level lies in the band, and its size is rough", "VASP supplied the band edges' small steps from the k-mesh to the true extrema, and the spin–orbit shift", "in choosing the cells, any more or less N than a stoichiometric face has was priced at whichever end of the semiconductor's range of chemical potentials favours it least", "the search could add or remove outer atoms, so the element that meets the contact needn't be the one that usually ends this face"], "electron_barrier_eV": 0.47, "hole_barrier_eV": 2.68, "hse06_band_gap_eV": 3.15, "interface_energy_J_per_m2": 1.67, "interface_energy_with_no_reservoir_J_per_m2": 1.67, "values_are": "means over the cells", "cells_without_a_result": 0, "barrier_standard_error_eV": 0.19, "barrier_standard_error_is": "from the 0.27 eV by which such a contact's cells usually scatter", "chemical_potentials_against_the_elements_eV": {"Ga": -0.65, "N": -0.65, "W": 0.13, "Ge": 0.13}, "cells": [{"contact_face": "(110)", "contact_strains_percent": [3.6, 3.1], "area_angstrom2": 61.6, "formula": "Ga63Ge36N63W14", "electron_barrier_eV": 0.45, "hole_barrier_eV": 2.71, "interface_energy_J_per_m2": 1.61, "rough_electron_barrier_at_the_opposite_face_eV": 1.41, "k_mesh": [4, 4, 1], "largest_force_eV_per_angstrom": 0.097, "relaxation_settled": true, "thickest_mixed_layer_angstrom": 0.0, "contact_atoms": 50, "contact_atoms_over_3.6_angstrom_from_the_semiconductors": 36, "structure_from_the_learned_potential": {"lattice_angstrom": [[6.377, 5.523, 0.0], [-7.971, 2.761, 0.0], [-4.811, -1.836, 37.499]], "species": ["Ge", "Ge", "Ge", "Ge", "Ge", "Ge", "W", "W", "W", "W", "Ge", "Ge", "Ge", "Ge", "Ge", "Ge", "Ga", "Ga", "Ga", "Ga", "Ga", "Ga", "Ga", "N", "N", "N", "N", "N", "N", "N", "Ga", "Ga", "Ga", "Ga", "Ga", "Ga", "Ga", "N", "N", "N", "N", "N", "N", "N", "Ga", "Ga", "Ga", "Ga", "Ga", "Ga", "Ga", "N", "N", "N", "N", "N", "N", "N", "Ga", "Ga", "Ga", "Ga", "Ga", "Ga", "Ga", "N", "N", "N", "N", "N", "N", "N", "Ga", "Ga", "Ga", "Ga", "Ga", "Ga", "Ga", "N", "N", "N", "N", "N", "N", "N", "Ga", "Ga", "Ga", "Ga", "Ga", "Ga", "Ga", "N", "N", "N", "N", "N", "N", "N", "Ga", "Ga", "Ga", "Ga", "Ga", "Ga", "Ga", "N", "N", "N", "N", "N", "N", "N", "Ga", "Ga", "Ga", "Ga", "Ga", "Ga", "Ga", "N", "N", "N", "N", "N", "N", "N", "Ga", "Ga", "Ga", "Ga", "Ga", "Ga", "Ga", "N", "N", "N", "N", "N", "N", "N", "Ge", "Ge", "Ge", "Ge", "Ge", "Ge", "W", "W", "W", "Ge", "Ge", "W", "Ge", "Ge", "Ge", "Ge", "Ge", "Ge", "Ge", "Ge", "Ge", "Ge", "W", "W", "W", "Ge", "Ge", "Ge", "Ge", "Ge", "Ge", "W", "W", "W"], "cartesian_positions_angstrom": [[2.136, 4.617, -15.633], [-2.085, 0.921, -15.627], [-2.601, 3.729, -15.45], [-5.32, 4.563, -15.452], [-7.352, 2.794, -15.423], [-0.576, 5.506, -15.414], [-3.118, 6.451, -15.562], [-4.799, 1.87, -15.566], [0.026, 2.768, -15.53], [3.201, 5.524, -13.53], [1.473, 3.321, -13.206], [-1.402, 2.19, -13.202], [5.745, 5.174, -13.124], [0.634, 5.857, -13.131], [-3.811, 5.848, -13.123], [-4.141, 2.398, -13.106], [3.19, 5.514, -10.866], [1.579, 2.778, -10.708], [-1.57, 2.743, -10.695], [-4.754, 2.752, -10.689], [-3.222, 5.512, -10.677], [-1.602, 8.254, -10.641], [0.01, 5.551, -10.614], [-6.373, 3.675, -10.118], [-1.614, 6.415, -10.05], [-0.008, 3.7, -10.053], [-1.597, 0.904, -10.052], [-3.161, 3.675, -10.063], [3.167, 3.686, -10.048], [1.614, 6.444, -10.03], [-6.372, 3.679, -8.108], [3.181, 3.691, -8.1], [-1.606, 0.911, -8.095], [-3.18, 3.68, -8.091], [1.61, 6.438, -8.082], [-0.003, 3.679, -8.08], [-1.6, 6.431, -8.069], [0.004, -0.003, -7.482], [-4.781, 2.765, -7.476], [1.59, 2.753, -7.476], [0.003, 5.52, -7.463], [-1.594, 2.753, -7.465], [-3.197, 5.52, -7.467], [3.19, 5.518, -7.45], [-4.782, 2.762, -5.508], [-3.191, 5.522, -5.504], [-1.594, 2.759, -5.503], [0.001, 5.522, -5.5], [0.003, 0.001, -5.51], [1.595, 2.758, -5.509], [3.191, 5.521, -5.497], [-6.377, 3.679, -4.878], [3.186, 3.678, -4.874], [-3.189, 3.68, -4.877], [-1.596, 6.443, -4.879], [-1.59, 0.919, -4.875], [0.001, 3.679, -4.877], [1.594, 6.444, -4.876], [-6.377, 3.682, -2.917], [3.188, 3.682, -2.917], [-3.188, 3.682, -2.917], [-1.594, 6.443, -2.917], [-1.594, 0.92, -2.917], [0.0, 3.682, -2.917], [1.594, 6.443, -2.917], [-4.783, 2.761, -2.277], [-3.188, 5.522, -2.277], [-1.594, 2.761, -2.277], [0.0, 5.522, -2.277], [0.0, 0.0, -2.277], [1.594, 2.761, -2.277], [3.188, 5.522, -2.277], [-4.783, 2.761, -0.32], [-3.188, 5.522, -0.32], [-1.594, 2.761, -0.32], [0.0, 5.522, -0.32], [0.0, 0.0, -0.32], [1.594, 2.761, -0.32], [3.188, 5.522, -0.32], [-6.377, 3.682, 0.32], [3.188, 3.682, 0.32], [-3.188, 3.682, 0.32], [-1.594, 6.443, 0.32], [-1.594, 0.92, 0.32], [0.0, 3.682, 0.32], [1.594, 6.443, 0.32], [-6.377, 3.682, 2.277], [3.188, 3.682, 2.277], [-3.188, 3.682, 2.277], [-1.594, 6.443, 2.277], [-1.594, 0.92, 2.277], [0.0, 3.682, 2.277], [1.594, 6.443, 2.277], [-4.783, 2.761, 2.917], [-3.188, 5.522, 2.917], [-1.594, 2.761, 2.917], [0.0, 5.522, 2.917], [0.0, 0.0, 2.917], [1.594, 2.761, 2.917], [3.188, 5.522, 2.917], [-4.78, 2.77, 4.86], [-3.187, 5.528, 4.859], [-1.594, 2.764, 4.862], [-0.003, 5.527, 4.862], [0.002, 0.003, 4.86], [1.596, 2.763, 4.858], [3.191, 5.522, 4.861], [-6.378, 3.686, 5.518], [3.188, 3.679, 5.52], [-3.186, 3.691, 5.517], [-1.6, 6.449, 5.524], [-1.592, 0.922, 5.513], [0.004, 3.681, 5.509], [1.596, 6.448, 5.498], [1.596, 6.45, 7.427], [0.006, 3.679, 7.444], [-6.38, 3.687, 7.454], [-1.588, 0.923, 7.45], [3.19, 3.673, 7.458], [-3.184, 3.703, 7.456], [-1.605, 6.455, 7.467], [-0.0, 5.524, 8.073], [-4.779, 2.769, 8.088], [3.187, 5.52, 8.081], [-1.594, 2.765, 8.097], [1.594, 2.759, 8.139], [0.004, 0.013, 8.14], [-3.193, 5.535, 8.163], [0.024, 5.529, 9.991], [1.584, 2.75, 10.083], [-4.758, 2.749, 10.013], [3.163, 5.526, 10.002], [-1.588, 2.772, 10.028], [0.002, 0.017, 10.089], [-3.19, 5.541, 10.128], [-0.026, 3.688, 10.682], [1.594, 6.447, 10.676], [-3.161, 3.687, 10.697], [-6.348, 3.676, 10.754], [3.162, 3.704, 10.769], [-1.615, 0.918, 10.682], [-1.569, 6.454, 10.702], [0.113, 3.964, 12.652], [2.673, 4.058, 12.656], [-5.879, 3.358, 12.652], [-3.325, 3.407, 12.658], [-2.13, 1.004, 12.574], [-1.046, 6.406, 12.59], [1.595, 6.47, 12.822], [-1.6, 3.704, 14.948], [-6.38, 2.839, 15.108], [-2.213, 6.472, 14.805], [-0.979, 0.925, 14.799], [3.192, 4.566, 15.106], [1.062, 2.752, 15.097], [-4.245, 4.642, 15.098], [0.541, 5.589, 15.055], [-3.721, 1.8, 15.06], [-2.596, 2.799, 17.301], [-1.064, 7.406, 17.312], [2.17, 3.742, 17.354], [-0.592, 4.598, 17.3], [-5.352, 3.654, 17.356], [4.26, 5.511, 17.314], [1.589, 6.463, 17.321], [-3.157, 5.515, 17.368], [-0.03, 1.889, 17.368], [-4.236, 4.641, 19.661], [-1.024, 0.957, 19.682], [0.568, 5.572, 19.632], [-2.162, 6.435, 19.684], [1.051, 2.753, 19.658], [-3.756, 1.82, 19.632], [-6.357, 2.76, 19.645], [3.169, 4.643, 19.636], [-1.597, 3.699, 19.634]]}, "structure_relaxed_in_r2scan": {"lattice_angstrom": [[6.377, 5.523, 0.0], [-7.971, 2.761, 0.0], [-4.774, -1.84, 37.444]], "species": ["Ge", "Ge", "Ge", "Ge", "Ge", "Ge", "W", "W", "W", "W", "Ge", "Ge", "Ge", "Ge", "Ge", "Ge", "Ga", "Ga", "Ga", "Ga", "Ga", "Ga", "Ga", "N", "N", "N", "N", "N", "N", "N", "Ga", "Ga", "Ga", "Ga", "Ga", "Ga", "Ga", "N", "N", "N", "N", "N", "N", "N", "Ga", "Ga", "Ga", "Ga", "Ga", "Ga", "Ga", "N", "N", "N", "N", "N", "N", "N", "Ga", "Ga", "Ga", "Ga", "Ga", "Ga", "Ga", "N", "N", "N", "N", "N", "N", "N", "Ga", "Ga", "Ga", "Ga", "Ga", "Ga", "Ga", "N", "N", "N", "N", "N", "N", "N", "Ga", "Ga", "Ga", "Ga", "Ga", "Ga", "Ga", "N", "N", "N", "N", "N", "N", "N", "Ga", "Ga", "Ga", "Ga", "Ga", "Ga", "Ga", "N", "N", "N", "N", "N", "N", "N", "Ga", "Ga", "Ga", "Ga", "Ga", "Ga", "Ga", "N", "N", "N", "N", "N", "N", "N", "Ga", "Ga", "Ga", "Ga", "Ga", "Ga", "Ga", "N", "N", "N", "N", "N", "N", "N", "Ge", "Ge", "Ge", "Ge", "Ge", "Ge", "W", "W", "W", "Ge", "Ge", "W", "Ge", "Ge", "Ge", "Ge", "Ge", "Ge", "Ge", "Ge", "Ge", "Ge", "W", "W", "W", "Ge", "Ge", "Ge", "Ge", "Ge", "Ge", "W", "W", "W"], "cartesian_positions_angstrom": [[2.113, 4.624, -15.618], [-2.132, 0.914, -15.615], [-2.623, 3.766, -15.393], [-5.36, 4.526, -15.381], [-7.383, 2.815, -15.32], [-0.6, 5.484, -15.315], [-3.078, 6.444, -15.483], [-4.899, 1.857, -15.485], [-0.01, 2.774, -15.443], [3.176, 5.522, -13.55], [1.514, 3.358, -13.184], [-1.485, 2.186, -13.18], [5.633, 5.023, -13.066], [0.697, 6.058, -13.067], [-3.836, 5.744, -13.109], [-4.111, 2.514, -13.107], [3.191, 5.518, -10.868], [1.567, 2.789, -10.739], [-1.548, 2.744, -10.724], [-4.755, 2.747, -10.706], [-3.222, 5.513, -10.686], [-1.611, 8.249, -10.671], [0.015, 5.573, -10.631], [-6.38, 3.678, -10.124], [-1.609, 6.419, -10.026], [-0.007, 3.721, -10.039], [-1.591, 0.909, -10.04], [-3.158, 3.674, -10.062], [3.165, 3.682, -10.04], [1.622, 6.45, -10.004], [-6.374, 3.683, -8.128], [3.18, 3.691, -8.11], [-1.601, 0.913, -8.106], [-3.178, 3.683, -8.105], [1.612, 6.441, -8.082], [-0.004, 3.689, -8.088], [-1.596, 6.434, -8.071], [0.008, 0.001, -7.468], [-4.781, 2.772, -7.467], [1.589, 2.755, -7.467], [0.006, 5.525, -7.442], [-1.594, 2.757, -7.456], [-3.196, 5.522, -7.455], [3.195, 5.518, -7.437], [-4.782, 2.766, -5.514], [-3.192, 5.521, -5.508], [-1.594, 2.759, -5.508], [0.003, 5.523, -5.499], [0.004, 0.002, -5.513], [1.594, 2.758, -5.515], [3.192, 5.52, -5.5], [-6.375, 3.681, -4.866], [3.186, 3.678, -4.864], [-3.188, 3.681, -4.866], [-1.596, 6.445, -4.866], [-1.59, 0.92, -4.864], [0.002, 3.68, -4.865], [1.597, 6.447, -4.864], [-6.377, 3.682, -2.917], [3.188, 3.682, -2.917], [-3.188, 3.682, -2.917], [-1.594, 6.443, -2.917], [-1.594, 0.92, -2.917], [0.0, 3.682, -2.917], [1.594, 6.443, -2.917], [-4.783, 2.761, -2.277], [-3.188, 5.522, -2.277], [-1.594, 2.761, -2.277], [0.0, 5.522, -2.277], [0.0, 0.0, -2.277], [1.594, 2.761, -2.277], [3.188, 5.522, -2.277], [-4.783, 2.761, -0.32], [-3.188, 5.522, -0.32], [-1.594, 2.761, -0.32], [0.0, 5.522, -0.32], [0.0, 0.0, -0.32], [1.594, 2.761, -0.32], [3.188, 5.522, -0.32], [-6.377, 3.682, 0.32], [3.188, 3.682, 0.32], [-3.188, 3.682, 0.32], [-1.594, 6.443, 0.32], [-1.594, 0.92, 0.32], [0.0, 3.682, 0.32], [1.594, 6.443, 0.32], [-6.377, 3.682, 2.277], [3.188, 3.682, 2.277], [-3.188, 3.682, 2.277], [-1.594, 6.443, 2.277], [-1.594, 0.92, 2.277], [0.0, 3.682, 2.277], [1.594, 6.443, 2.277], [-4.783, 2.761, 2.917], [-3.188, 5.522, 2.917], [-1.594, 2.761, 2.917], [0.0, 5.522, 2.917], [0.0, 0.0, 2.917], [1.594, 2.761, 2.917], [3.188, 5.522, 2.917], [-4.78, 2.768, 4.865], [-3.189, 5.524, 4.864], [-1.595, 2.762, 4.866], [-0.006, 5.524, 4.868], [-0.001, -0.0, 4.865], [1.594, 2.76, 4.862], [3.19, 5.518, 4.866], [-6.378, 3.683, 5.512], [3.187, 3.674, 5.515], [-3.185, 3.688, 5.518], [-1.602, 6.446, 5.521], [-1.593, 0.921, 5.507], [0.002, 3.679, 5.506], [1.594, 6.446, 5.49], [1.593, 6.448, 7.428], [0.002, 3.673, 7.451], [-6.379, 3.686, 7.459], [-1.591, 0.92, 7.454], [3.189, 3.665, 7.467], [-3.182, 3.7, 7.471], [-1.611, 6.449, 7.476], [-0.002, 5.521, 8.055], [-4.779, 2.766, 8.078], [3.183, 5.514, 8.054], [-1.593, 2.759, 8.099], [1.59, 2.757, 8.132], [0.004, 0.011, 8.12], [-3.195, 5.53, 8.17], [0.019, 5.532, 9.987], [1.579, 2.749, 10.094], [-4.769, 2.739, 10.02], [3.144, 5.517, 9.988], [-1.595, 2.762, 10.048], [0.002, 0.025, 10.081], [-3.194, 5.538, 10.161], [-0.032, 3.698, 10.684], [1.588, 6.439, 10.636], [-3.169, 3.67, 10.702], [-6.348, 3.672, 10.742], [3.154, 3.706, 10.748], [-1.632, 0.898, 10.656], [-1.558, 6.467, 10.681], [0.122, 4.008, 12.654], [2.641, 3.908, 12.668], [-5.841, 3.519, 12.671], [-3.323, 3.354, 12.664], [-2.16, 0.828, 12.554], [-0.989, 6.584, 12.564], [1.601, 6.448, 12.851], [-1.591, 3.689, 14.904], [-6.395, 2.858, 15.088], [-2.219, 6.44, 14.731], [-0.965, 0.933, 14.749], [3.213, 4.521, 15.088], [1.047, 2.729, 15.094], [-4.232, 4.654, 15.091], [0.512, 5.602, 15.036], [-3.694, 1.776, 15.036], [-2.597, 2.787, 17.287], [-1.08, 7.388, 17.28], [2.179, 3.731, 17.339], [-0.588, 4.594, 17.286], [-5.361, 3.648, 17.338], [4.275, 5.512, 17.282], [1.598, 6.451, 17.268], [-3.172, 5.488, 17.373], [-0.011, 1.891, 17.372], [-4.245, 4.628, 19.659], [-1.022, 0.954, 19.69], [0.572, 5.572, 19.612], [-2.164, 6.427, 19.686], [1.064, 2.751, 19.66], [-3.756, 1.808, 19.611], [-6.367, 2.721, 19.608], [3.185, 4.661, 19.612], [-1.588, 3.689, 19.603]]}}, {"contact_face": "(101)", "contact_strains_percent": [2.5, -6.3], "area_angstrom2": 70.4, "formula": "Ga72Ge48N72W20", "electron_barrier_eV": 0.5, "hole_barrier_eV": 2.65, "interface_energy_J_per_m2": 1.72, "rough_electron_barrier_at_the_opposite_face_eV": 1.11, "k_mesh": [4, 2, 1], "largest_force_eV_per_angstrom": 0.097, "relaxation_settled": true, "thickest_mixed_layer_angstrom": 0.0, "contact_atoms": 68, "contact_atoms_over_3.6_angstrom_from_the_semiconductors": 52, "structure_from_the_learned_potential": {"lattice_angstrom": [[6.377, 0.0, 0.0], [0.0, 11.045, 0.0], [-2.019, -5.255, 38.799]], "species": ["Ge", "Ge", "Ge", "Ge", "Ge", "W", "W", "W", "W", "W", "Ge", "Ge", "Ge", "Ge", "Ge", "Ge", "Ge", "Ge", "Ge", "Ge", "Ga", "Ga", "Ga", "Ga", "Ga", "Ga", "Ga", "Ga", "N", "N", "N", "N", "N", "N", "N", "N", "Ga", "Ga", "Ga", "Ga", "Ga", "Ga", "Ga", "Ga", "N", "N", "N", "N", "N", "N", "N", "N", "Ga", "Ga", "Ga", "Ga", "Ga", "Ga", "Ga", "Ga", "N", "N", "N", "N", "N", "N", "N", "N", "Ga", "Ga", "Ga", "Ga", "Ga", "Ga", "Ga", "Ga", "N", "N", "N", "N", "N", "N", "N", "N", "Ga", "Ga", "Ga", "Ga", "Ga", "Ga", "Ga", "Ga", "N", "N", "N", "N", "N", "N", "N", "N", "Ga", "Ga", "Ga", "Ga", "Ga", "Ga", "Ga", "Ga", "N", "N", "N", "N", "N", "N", "N", "N", "Ga", "Ga", "Ga", "Ga", "Ga", "Ga", "Ga", "Ga", "N", "N", "N", "N", "N", "N", "N", "N", "Ga", "Ga", "Ga", "Ga", "Ga", "Ga", "Ga", "Ga", "N", "N", "N", "N", "N", "N", "N", "N", "Ga", "Ga", "Ga", "Ga", "Ga", "Ga", "Ga", "Ga", "N", "N", "N", "N", "N", "N", "N", "N", "Ge", "Ge", "Ge", "Ge", "Ge", "Ge", "Ge", "Ge", "W", "W", "W", "W", "W", "Ge", "Ge", "Ge", "Ge", "Ge", "Ge", "Ge", "Ge", "Ge", "Ge", "W", "W", "W", "W", "W", "Ge", "Ge", "Ge", "Ge", "Ge", "Ge", "Ge", "Ge", "Ge", "Ge", "W", "W", "W", "W", "W", "Ge", "Ge", "Ge", "Ge", "Ge"], "cartesian_positions_angstrom": [[4.694, 8.617, -16.248], [3.426, 4.179, -16.221], [0.915, 6.411, -16.178], [2.16, 10.812, -15.933], [6.06, 1.915, -15.983], [3.608, 1.707, -15.255], [6.14, 10.422, -15.248], [1.057, 4.001, -15.222], [2.385, 8.274, -15.216], [4.871, 6.108, -15.217], [-0.013, 7.994, -14.193], [5.087, 3.713, -14.188], [3.963, 10.56, -13.713], [2.705, 5.506, -13.657], [1.711, 2.449, -13.312], [3.931, 7.711, -13.185], [0.132, 5.529, -13.166], [0.164, 0.562, -13.007], [1.607, 9.515, -13.012], [4.169, 1.944, -12.755], [3.156, 5.53, -10.832], [1.643, 2.742, -10.752], [1.554, 8.332, -10.72], [-0.006, 5.502, -10.685], [4.734, 8.249, -10.695], [6.382, 0.017, -10.625], [4.775, 2.749, -10.524], [3.254, 0.001, -10.649], [1.588, 6.474, -10.126], [0.029, 3.657, -10.077], [4.756, 6.407, -10.098], [6.313, 9.19, -10.069], [3.176, 3.73, -10.053], [3.178, 9.211, -10.057], [1.653, 0.908, -10.047], [4.8, 0.901, -9.924], [1.597, 6.451, -8.129], [4.771, 6.428, -8.11], [3.178, 3.703, -8.084], [0.017, 3.673, -8.083], [6.358, 9.195, -8.086], [1.618, 0.916, -8.073], [3.184, 9.203, -8.075], [4.79, 0.907, -7.997], [0.004, 5.524, -7.499], [4.781, 2.776, -7.465], [1.584, 8.28, -7.486], [4.772, 8.266, -7.476], [3.177, 5.536, -7.473], [1.602, 2.757, -7.463], [3.19, 11.028, -7.431], [0.024, 11.031, -7.45], [0.002, 5.525, -5.518], [1.59, 8.278, -5.51], [0.01, -0.006, -5.488], [1.598, 2.761, -5.496], [3.186, 5.527, -5.505], [4.781, 8.278, -5.504], [3.188, -0.007, -5.477], [4.784, 2.772, -5.495], [4.784, 6.439, -4.883], [6.375, 9.197, -4.878], [4.787, 0.924, -4.879], [6.381, 3.686, -4.881], [1.591, 6.442, -4.882], [3.185, 9.193, -4.876], [1.597, 0.921, -4.869], [3.187, 3.686, -4.877], [4.783, 6.443, -2.917], [6.377, 9.204, -2.917], [4.783, 0.92, -2.917], [6.377, 3.682, -2.917], [1.594, 6.443, -2.917], [3.188, 9.204, -2.917], [1.594, 0.92, -2.917], [3.188, 3.682, -2.917], [0.0, 5.522, -2.277], [1.594, 8.284, -2.277], [0.0, 0.0, -2.277], [1.594, 2.761, -2.277], [3.188, 5.522, -2.277], [4.783, 8.284, -2.277], [3.188, 0.0, -2.277], [4.783, 2.761, -2.277], [0.0, 5.522, -0.32], [1.594, 8.284, -0.32], [0.0, 0.0, -0.32], [1.594, 2.761, -0.32], [3.188, 5.522, -0.32], [4.783, 8.284, -0.32], [3.188, 0.0, -0.32], [4.783, 2.761, -0.32], [4.783, 6.443, 0.32], [6.377, 9.204, 0.32], [4.783, 0.92, 0.32], [6.377, 3.682, 0.32], [1.594, 6.443, 0.32], [3.188, 9.204, 0.32], [1.594, 0.92, 0.32], [3.188, 3.682, 0.32], [4.783, 6.443, 2.277], [6.377, 9.204, 2.277], [4.783, 0.92, 2.277], [6.377, 3.682, 2.277], [1.594, 6.443, 2.277], [3.188, 9.204, 2.277], [1.594, 0.92, 2.277], [3.188, 3.682, 2.277], [0.0, 5.522, 2.917], [1.594, 8.284, 2.917], [0.0, 0.0, 2.917], [1.594, 2.761, 2.917], [3.188, 5.522, 2.917], [4.783, 8.284, 2.917], [3.188, 0.0, 2.917], [4.783, 2.761, 2.917], [0.001, 5.52, 4.862], [1.592, 8.281, 4.861], [0.001, 0.008, 4.851], [1.6, 2.769, 4.866], [3.186, 5.521, 4.864], [4.779, 8.277, 4.855], [3.193, 0.004, 4.856], [4.788, 2.777, 4.86], [4.782, 6.433, 5.522], [6.367, 9.21, 5.49], [4.787, 0.938, 5.498], [6.382, 3.686, 5.537], [1.591, 6.436, 5.526], [3.189, 9.204, 5.499], [1.596, 0.924, 5.502], [3.194, 3.685, 5.539], [6.347, 9.212, 7.414], [4.796, 0.959, 7.423], [1.603, 0.924, 7.432], [3.192, 9.202, 7.431], [4.778, 6.416, 7.461], [1.578, 6.432, 7.468], [0.012, 3.69, 7.482], [3.203, 3.694, 7.484], [1.566, 8.298, 8.036], [3.218, 0.017, 8.052], [6.37, 0.015, 8.075], [4.778, 8.253, 8.085], [1.61, 2.753, 8.12], [4.8, 2.779, 8.165], [3.175, 5.531, 8.168], [6.367, 5.517, 8.186], [1.514, 8.337, 9.936], [3.271, 0.03, 9.967], [6.347, 0.035, 9.997], [4.767, 8.201, 10.016], [1.647, 2.718, 10.046], [4.838, 2.811, 10.117], [3.157, 5.548, 10.119], [6.361, 5.515, 10.15], [3.186, 9.21, 10.48], [6.271, 9.234, 10.63], [1.642, 0.839, 10.644], [1.545, 6.532, 10.702], [3.199, 3.687, 10.743], [4.8, 0.988, 10.784], [0.117, 3.656, 10.801], [4.75, 6.394, 10.873], [2.963, 9.046, 12.35], [1.657, 0.204, 12.477], [1.642, 7.063, 12.567], [6.175, 9.543, 12.581], [3.015, 3.656, 12.685], [0.504, 3.532, 12.755], [4.708, 1.16, 12.816], [4.705, 6.291, 12.96], [3.862, 10.258, 14.298], [4.967, 3.459, 14.352], [2.564, 5.647, 14.391], [6.308, 7.841, 14.383], [1.158, 1.462, 14.488], [1.434, 9.843, 15.147], [3.894, 7.711, 15.215], [0.136, 5.36, 15.088], [2.639, 3.24, 15.452], [5.24, 1.045, 15.438], [4.189, 5.159, 16.346], [0.272, 2.997, 16.431], [5.46, 9.516, 16.314], [1.578, 7.288, 16.331], [2.836, 0.686, 16.328], [0.5, 0.436, 17.45], [3.056, 9.271, 17.388], [1.778, 4.869, 17.451], [4.315, 2.649, 17.448], [5.594, 7.073, 17.444], [1.959, 2.356, 18.491], [4.51, 0.134, 18.443], [3.229, 6.788, 18.462], [5.778, 4.597, 18.466], [0.703, 8.982, 18.443], [3.405, 4.249, 19.478], [5.961, 2.015, 19.476], [4.69, 8.638, 19.466], [0.849, 6.45, 19.5], [2.149, 10.85, 19.468], [6.154, 10.565, 20.499], [2.32, 8.374, 20.516], [1.044, 3.945, 20.504], [3.607, 1.732, 20.531], [4.852, 6.159, 20.518], [1.232, 1.448, 21.561], [3.798, 10.272, 21.553], [2.476, 5.912, 21.596], [5.089, 3.705, 21.544], [6.302, 8.062, 21.596]]}, "structure_relaxed_in_r2scan": {"lattice_angstrom": [[6.377, 0.0, 0.0], [0.0, 11.045, 0.0], [-2.096, -5.369, 38.867]], "species": ["Ge", "Ge", "Ge", "Ge", "Ge", "W", "W", "W", "W", "W", "Ge", "Ge", "Ge", "Ge", "Ge", "Ge", "Ge", "Ge", "Ge", "Ge", "Ga", "Ga", "Ga", "Ga", "Ga", "Ga", "Ga", "Ga", "N", "N", "N", "N", "N", "N", "N", "N", "Ga", "Ga", "Ga", "Ga", "Ga", "Ga", "Ga", "Ga", "N", "N", "N", "N", "N", "N", "N", "N", "Ga", "Ga", "Ga", "Ga", "Ga", "Ga", "Ga", "Ga", "N", "N", "N", "N", "N", "N", "N", "N", "Ga", "Ga", "Ga", "Ga", "Ga", "Ga", "Ga", "Ga", "N", "N", "N", "N", "N", "N", "N", "N", "Ga", "Ga", "Ga", "Ga", "Ga", "Ga", "Ga", "Ga", "N", "N", "N", "N", "N", "N", "N", "N", "Ga", "Ga", "Ga", "Ga", "Ga", "Ga", "Ga", "Ga", "N", "N", "N", "N", "N", "N", "N", "N", "Ga", "Ga", "Ga", "Ga", "Ga", "Ga", "Ga", "Ga", "N", "N", "N", "N", "N", "N", "N", "N", "Ga", "Ga", "Ga", "Ga", "Ga", "Ga", "Ga", "Ga", "N", "N", "N", "N", "N", "N", "N", "N", "Ga", "Ga", "Ga", "Ga", "Ga", "Ga", "Ga", "Ga", "N", "N", "N", "N", "N", "N", "N", "N", "Ge", "Ge", "Ge", "Ge", "Ge", "Ge", "Ge", "Ge", "W", "W", "W", "W", "W", "Ge", "Ge", "Ge", "Ge", "Ge", "Ge", "Ge", "Ge", "Ge", "Ge", "W", "W", "W", "W", "W", "Ge", "Ge", "Ge", "Ge", "Ge", "Ge", "Ge", "Ge", "Ge", "Ge", "W", "W", "W", "W", "W", "Ge", "Ge", "Ge", "Ge", "Ge"], "cartesian_positions_angstrom": [[4.737, 8.738, -16.358], [3.422, 4.363, -16.23], [0.927, 6.566, -16.14], [2.167, 11.0, -16.215], [6.04, 2.122, -16.114], [3.629, 1.854, -15.334], [6.186, 10.61, -15.441], [1.051, 4.145, -15.19], [2.424, 8.578, -15.32], [4.87, 6.305, -15.221], [-0.045, 8.221, -14.23], [5.013, 3.761, -14.074], [3.938, 10.491, -14.291], [2.92, 5.238, -13.413], [1.666, 2.427, -13.358], [3.83, 7.632, -13.226], [0.13, 5.65, -13.239], [0.24, 0.402, -13.066], [1.67, 9.275, -12.935], [4.039, 1.497, -12.758], [3.152, 5.495, -10.804], [1.635, 2.736, -10.788], [1.571, 8.331, -10.659], [-0.015, 5.522, -10.762], [4.706, 8.257, -10.782], [6.373, 0.011, -10.66], [4.775, 2.72, -10.671], [3.237, 0.031, -10.673], [1.584, 6.459, -10.102], [0.015, 3.665, -10.123], [4.75, 6.414, -10.11], [6.302, 9.183, -10.064], [3.191, 3.684, -10.059], [3.191, 9.229, -10.021], [1.62, 0.918, -10.024], [4.822, 0.91, -9.915], [1.594, 6.441, -8.134], [4.77, 6.429, -8.142], [3.189, 3.678, -8.11], [0.009, 3.669, -8.139], [6.35, 9.194, -8.104], [1.609, 0.915, -8.084], [3.195, 9.21, -8.08], [4.799, 0.912, -8.017], [-0.002, 5.515, -7.497], [4.791, 2.775, -7.449], [1.585, 8.279, -7.476], [4.775, 8.259, -7.456], [3.181, 5.521, -7.475], [1.595, 2.762, -7.461], [3.192, 11.039, -7.418], [0.023, 11.024, -7.429], [-0.001, 5.52, -5.532], [1.591, 8.278, -5.52], [0.01, -0.009, -5.492], [1.594, 2.764, -5.511], [3.186, 5.523, -5.521], [4.781, 8.273, -5.508], [3.188, -0.003, -5.484], [4.787, 2.771, -5.504], [4.783, 6.434, -4.871], [6.375, 9.194, -4.863], [4.789, 0.924, -4.863], [6.381, 3.688, -4.866], [1.591, 6.44, -4.875], [3.186, 9.195, -4.864], [1.596, 0.925, -4.857], [3.188, 3.685, -4.868], [4.783, 6.443, -2.917], [6.377, 9.204, -2.917], [4.783, 0.92, -2.917], [6.377, 3.682, -2.917], [1.594, 6.443, -2.917], [3.188, 9.204, -2.917], [1.594, 0.92, -2.917], [3.188, 3.682, -2.917], [0.0, 5.522, -2.277], [1.594, 8.284, -2.277], [0.0, 0.0, -2.277], [1.594, 2.761, -2.277], [3.188, 5.522, -2.277], [4.783, 8.284, -2.277], [3.188, 0.0, -2.277], [4.783, 2.761, -2.277], [0.0, 5.522, -0.32], [1.594, 8.284, -0.32], [0.0, 0.0, -0.32], [1.594, 2.761, -0.32], [3.188, 5.522, -0.32], [4.783, 8.284, -0.32], [3.188, 0.0, -0.32], [4.783, 2.761, -0.32], [4.783, 6.443, 0.32], [6.377, 9.204, 0.32], [4.783, 0.92, 0.32], [6.377, 3.682, 0.32], [1.594, 6.443, 0.32], [3.188, 9.204, 0.32], [1.594, 0.92, 0.32], [3.188, 3.682, 0.32], [4.783, 6.443, 2.277], [6.377, 9.204, 2.277], [4.783, 0.92, 2.277], [6.377, 3.682, 2.277], [1.594, 6.443, 2.277], [3.188, 9.204, 2.277], [1.594, 0.92, 2.277], [3.188, 3.682, 2.277], [0.0, 5.522, 2.917], [1.594, 8.284, 2.917], [0.0, 0.0, 2.917], [1.594, 2.761, 2.917], [3.188, 5.522, 2.917], [4.783, 8.284, 2.917], [3.188, 0.0, 2.917], [4.783, 2.761, 2.917], [0.007, 5.513, 4.872], [1.601, 8.275, 4.87], [0.011, 0.002, 4.861], [1.608, 2.763, 4.876], [3.193, 5.512, 4.873], [4.786, 8.268, 4.862], [3.204, 0.001, 4.863], [4.795, 2.771, 4.87], [4.787, 6.426, 5.516], [6.375, 9.201, 5.48], [4.798, 0.933, 5.494], [6.391, 3.678, 5.532], [1.6, 6.43, 5.516], [3.2, 9.201, 5.49], [1.609, 0.918, 5.495], [3.203, 3.678, 5.538], [6.363, 9.189, 7.417], [4.818, 0.955, 7.437], [1.631, 0.912, 7.44], [3.218, 9.195, 7.436], [4.786, 6.4, 7.472], [1.597, 6.412, 7.473], [0.026, 3.677, 7.496], [3.218, 3.675, 7.507], [1.595, 8.285, 8.007], [3.245, 0.005, 8.047], [6.397, -0.006, 8.04], [4.793, 8.239, 8.077], [1.622, 2.736, 8.119], [4.819, 2.77, 8.174], [3.186, 5.511, 8.164], [6.382, 5.509, 8.158], [1.574, 8.308, 9.914], [3.328, 0.019, 9.986], [6.393, 0.002, 9.967], [4.784, 8.164, 10.036], [1.646, 2.708, 10.072], [4.873, 2.793, 10.174], [3.176, 5.507, 10.155], [6.368, 5.505, 10.146], [3.218, 9.201, 10.487], [6.324, 9.19, 10.571], [1.676, 0.819, 10.605], [1.564, 6.518, 10.672], [3.207, 3.641, 10.756], [4.884, 0.948, 10.746], [0.143, 3.675, 10.808], [4.764, 6.369, 10.839], [2.952, 9.058, 12.376], [1.638, 0.254, 12.457], [1.639, 7.055, 12.546], [6.365, 9.403, 12.501], [3.0, 3.437, 12.727], [0.55, 3.812, 12.836], [5.025, 1.062, 12.857], [4.752, 6.114, 13.051], [3.765, 10.313, 14.311], [4.936, 3.584, 14.334], [2.454, 5.669, 14.406], [6.233, 7.86, 14.406], [1.056, 1.526, 14.425], [1.342, 9.939, 15.128], [3.793, 7.798, 15.109], [0.071, 5.453, 15.279], [2.585, 3.281, 15.432], [5.166, 1.109, 15.458], [4.092, 5.219, 16.348], [0.194, 3.03, 16.434], [5.368, 9.56, 16.301], [1.533, 7.395, 16.326], [2.744, 0.755, 16.318], [0.426, 0.485, 17.45], [2.978, 9.334, 17.404], [1.701, 4.921, 17.447], [4.233, 2.691, 17.443], [5.55, 7.092, 17.458], [1.89, 2.399, 18.48], [4.439, 0.189, 18.452], [3.178, 6.857, 18.428], [5.716, 4.628, 18.471], [0.623, 9.055, 18.426], [3.338, 4.288, 19.463], [5.889, 2.052, 19.5], [4.605, 8.717, 19.485], [0.792, 6.52, 19.479], [2.07, 10.902, 19.491], [6.087, 10.624, 20.521], [2.267, 8.435, 20.535], [0.976, 4.017, 20.476], [3.538, 1.774, 20.53], [4.805, 6.222, 20.497], [1.152, 1.49, 21.598], [3.748, 10.339, 21.614], [2.438, 5.964, 21.539], [5.026, 3.711, 21.524], [6.258, 8.142, 21.591]]}}], "run_times": ["structure search with the learned potential PET-MAD, 2 runs (176 to 212 atoms): 621 to 713 s each on 16 vCPUs (AMD EPYC).", "r²SCAN relaxation in our DFT code, 2 runs (176 to 212 atoms): 313 to 724 s each on 16 vCPUs (AMD EPYC, Intel Xeon).", "r²SCAN single point in our DFT code (176 atoms): 1,303 s on 16 vCPUs (Intel Xeon).", "r²SCAN single point in our DFT code (212 atoms): 254 s on 16 vCPUs (AMD EPYC)."]}